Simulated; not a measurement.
{"formula": "Al4Cr2O9", "space_group": "P-3c1", "property": "surface energy and band edges", "of": {"face": "(1 0 -1 0)", "termination": "O, with Al2O2 at 0.17 Å beneath it as cut"}, "method": {"name": "r²SCAN+U (U = 1 eV on Cr) on a slab, with HSE06 for the band edges that are marked so", "program": "dft", "known_error": "Magnets with a gap are untested, and on ten faces of other crystals ionisation energies were on average 0.8 eV too low in r²SCAN and 0.4 eV off in HSE06, and up to 1.7 and 1.1 too low. No slab in those tests had a U."}, "notes": ["The slab was started in the crystal's magnetic order, and no other was tried at the face.", "The band edges are the crystal's own, and leave out the face's states in the gap.", "The moments are sizes, for each element's outermost atoms, however deep those lie. Each is within a sphere whose radius is about 0.4 of its atom's shortest bond, so a change in that bond at the face changes the value by that alone.", "The cut breaks 25.1 Al–O (1.86 to 1.97 Å) bonds per nm², for the two new faces together.", "With a U, the d or f electrons at a face may have several states, and no other was sought.", "The slab is bare and stoichiometric. A learned potential (PET-OMat) chose its cut and starting positions, from which r²SCAN+U relaxed it, with its middle held. A reconstruction may have been missed.", "The remaining notes are on the crystal's structure and ground state.", "In our tests on oxides, the gap in r²SCAN with a U missed measured ones by 0.5 eV on average, and was about as often too wide as too narrow.", "r²SCAN+U can choose the wrong magnetic order, or give one to a crystal that really has none."], "values": {"surface_energy_J_per_m2": 2.24, "ionisation_energy_eV": 7.27, "electron_affinity_eV": 3.4, "ionisation_energy_hse06_eV": 8.2, "electron_affinity_hse06_eV": 2.81, "gap_at_face_eV": 2.35, "filled_surface_states_above_valence_top_eV": 0.9, "empty_surface_states_below_conduction_bottom_eV": 0.62, "tensile_surface_stress_averaged_over_directions_N_per_m": -0.4, "outer_atoms_move_out_from_slab_middle_A": {"O": 0.06}, "moment_within_spheres_of_topmost_atoms_μB": {"Cr": 2.36}, "their_moment_within_spheres_in_the_crystal_μB": {"Cr": 2.41}}, "structure": {"cell": {"a": 4.843, "c": 13.16}, "sites": [["Al", "4d", "1/3", "2/3", 0.019], ["Al", "4d", "1/3", "2/3", 0.3176], ["Cr", "4c", 0, 0, 0.1505], ["O", "6f", 0.3191, 0, 0.25], ["O", "12g", 0.0279, 0.3724, 0.9179]], "relaxed_in": "r²SCAN+U (U = 1 eV on Cr)", "starting_structure": "a calculated one from the Alexandria database", "slab": {"atoms": 180, "thickness_A": 25.2, "surface_cell": {"a": 4.84, "b": 13.16, "gamma": 90.0}}}, "ground_state": {"method": "r²SCAN+U", "program": "dft", "energy_above_hull_meV_per_atom": 16, "magnetic_order": "antiferromagnetic"}, "run_times": {"this_property": ["The learned potential PET-OMat, first guess at the structure, which DFT may not use (60 atoms): 14 s on 4 vCPUs (Intel Xeon).", "The learned potential PET-OMat, screening and relaxations of candidate slabs, 6 runs: from 9 s (at most 96 atoms) to 8.8 min (at most 200 atoms, 8 faces) on 16 vCPUs, summing to 18 min.", "r²SCAN+U single point, 16 runs (spin-polarised): from 10 s (60 atoms, 6 k-points, cell with vacuum) to 12 min (300 atoms, 6 k-points, cell with vacuum) on 16 vCPUs, summing to 38 min.", "r²SCAN+U relaxation in a fixed cell, 8 runs (spin-polarised, cell with vacuum): from 49 s (120 atoms, 8 k-points, 4 steps) to 15 min (300 atoms, 4 k-points, 5 steps) on 16 vCPUs, summing to 29 min.", "r²SCAN+U single point with band energies, 6 runs (spin-polarised): from 6 s (60 atoms, 12 k-points, bands at 1 k-point) to 27 min (300 atoms, 6 k-points, bands at 14 k-points, cell with vacuum) on 16 vCPUs, summing to 44 min.", "HSE06 single point with band energies (60 atoms, 12 k-points, bands at 6 k-points, spin-polarised): 2.4 min on 32 vCPUs (Intel Xeon).", "HSE06 single point, 4 runs (spin-polarised, cell with vacuum): from 80 s (60 atoms, 6 k-points) to 9.6 min (180 atoms, 2 k-points) on 16 vCPUs, summing to 18 min.", "Together these used 41 vCPU-hours.", "These runs were for 4 cuts of its faces together."]}}